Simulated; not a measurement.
{"formula": "MgPd7Te2", "space_group": "I4/mmm", "property": "optical response and colour of a metal", "method": {"name": "r²SCAN", "program": "dft", "known_error": "In our tests on 21 metals, its reflectance near 633 nm missed the measured one by 4 percentage points in the median, but by 19 to 28 in copper, TiN and AuAl₂, and in an earlier test by 38 in VN."}, "notes": ["The spectrum is that of independent particles, without local fields or spin–orbit coupling. The free electrons' damping isn't calculated, but taken as 0.1 eV. The transitions between bands are smeared by 0.1 eV, and their lifetimes, which would smooth peaks and dips, are left out.", "A reflectance is a flat surface's at normal incidence, and the colour is that of its mirror reflection in daylight. They and ε are means over polarisations. The film is free-standing and has that mean ε, and the sunlight is AM1.5G. The sphere is far smaller than the wavelength, and a value for a range is a mean over photon energy.", "The lowest plasmon is taken as the first energy at which ε₁ rises through zero with an ε₂ under 2, or under 5 if that zero is sharp."], "values": {"unscreened_plasma_energy_of_free_electrons_eV": 3.52, "least_unscreened_plasma_energy_over_polarisations_eV": 3.44, "polarisation_of_plasmon_and_onset": "none, as they are those of the mean ε", "lowest_plasmon_eV": null, "interband_onset_eV": null, "reflectance_percent": {"450 nm": 56, "550 nm": 61, "633 nm": 64, "650 nm": 63}, "permittivity_at_633_nm": {"ε1": -9.4, "ε2": 25}, "interband_ε2": {"0.5 eV": 38, "0.75 eV": 37, "1 eV": 49, "1.25 eV": 44, "1.5 eV": 34, "2 eV": 23, "3 eV": 10, "5 eV": 4.5}, "plasmonic_quality_−ε1/ε2_at_633_nm": 0.38, "colour_CIELAB": {"L*": 83, "a*": 0, "b*": 5, "C*": 5}, "sunlight_absorbed_by_an_opaque_piece_percent": 38, "daylight_through_a_10_nm_film_percent": 23, "width_of_hyperbolic_range_eV": 0.0, "absorption_of_a_small_sphere_in_water_um2_per_um3": {"400 to 700 nm": 18, "700 to 1350 nm": 4.0}, "mean_interband_ε2_from_800_to_2500_nm": 41}, "structure": {"cell": {"a": 4.007, "c": 22.257}, "sites": [["Mg", "2a", 0, 0, 0], ["Pd", "2b", 0, 0, 0.5], ["Pd", "4d", 0, 0.5, 0.25], ["Pd", "8g", 0, 0.5, 0.0866], ["Te", "4e", 0, 0, 0.3343]], "relaxed_in": "r²SCAN", "starting_structure": "a calculated one from the Alexandria database"}, "ground_state": {"method": "r²SCAN", "program": "dft", "energy_above_hull_meV_per_atom": 44, "magnetic_order": "none"}, "notes_on_the_results": {"notes": ["The free electrons' plasma energy is 3.52 eV (3.4 across c and 3.7 along c). The mean ε₁ first rises through zero at 0.58 eV, but with an ε₂ of 46 that is too damped to count as a plasmon. The mean ε has no plasmon up to 24 eV.", "Up to 8 eV, the mean ε₂ of the transitions between bands has a local peak of 48 at 1.1 eV. It is already over 1 at 0.3 eV, the lowest energy that is looked at, so no onset is given.", "At 633 nm, by axis, ε is −6.1 + 21i across c and −16 + 34i along c. Depending on the polarisation, it reflects 60% across c and 71% along c, a contrast of 10 points by the unrounded values.", "The absorption of a small sphere of it in water has no strong, clear peak between 0.5 and 5 eV, but rises to 92 μm² per μm³ by 5 eV. The sphere's plasmon needs ε₁ near −3.5 and a small ε₂.", "From 6.85 eV to 8 eV, the highest that is looked at, ε₁ is negative for one polarisation and positive for another, and that is the widest of several such stretches. But to count as hyperbolic it has to be larger in size than ε₂ in both, and no such range is 0.05 eV wide. Within that stretch it comes nearest at 7.12 eV, where ε is 0.32 + 3.7i across c and −0.48 + 4.0i along c."]}, "run_times": {"this_property": ["r²SCAN single point with independent-particle optics (10 atoms, 324 k-points, 162-point k-mesh for the optics, 174 bands, k·p interpolation between the k-points): 1.9 min on 4 vCPUs (AMD EPYC)."]}}